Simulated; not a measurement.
{"formula": "Lu2CuO4", "space_group": "I4/mmm", "property": "relaxed structure and formation energy", "method": {"name": "r²SCAN", "program": "dft", "known_error": "On oxides and halides in our tests, it missed measured formation enthalpies by 0.07 eV per atom and volumes by 1% on average. Its competing phases and elements may have used any of our builds. Put on one zero, their energies agreed within 0.13 meV per atom in nine of ten, but about one magnetic run in fifty ended in another state."}, "notes": ["The hull is built from a list of measured and predicted phases of these elements, in the same method. Most of those were relaxed by a learned potential and then loosely by DFT, which in a few left the potential's cell as it was.", "In our tests the cohesive energies of 22 transition metals missed by 0.4 eV per atom on average, and a compound carries its elements' errors in proportion.", "A label such as O1 counts that element's sites, in the structure's order.", "The formation energy is relative to hcp Lu (ferromagnetic in r²SCAN, unlike the real metal; the moments lower that metal by about 25 meV per Lu atom), fcc Cu and O₂ molecules.", "Our list of phases has no other structure of this formula, so none was compared.", "Its gap is called direct or indirect in the zone of the magnetic cell, which is twice as large as the crystal's primitive cell and folds its bands.", "r²SCAN can choose the wrong magnetic order, or give one to a crystal that really has none."], "caution": "Some of these results are doubtful; see the notes after them.", "structure": {"cell": {"a": 3.799, "c": 11.359}, "sites": [["Lu", "4e", 0, 0, 0.3481], ["Cu", "2a", 0, 0, 0], ["O", "4c", 0, 0.5, 0], ["O", "4d", 0, 0.5, 0.25]], "relaxed_in": "r²SCAN", "before_relaxation": {"source": "a calculated one from the Alexandria database", "space_group": "I4/mmm", "cell": {"a": 3.813, "c": 11.38}, "sites": [["Lu", "4e", 0, 0, 0.3469], ["Cu", "2a", 0, 0, 0], ["O", "4c", 0, 0.5, 0], ["O", "4d", 0, 0.5, 0.25]]}}, "values": {"formation_energy_eV_per_atom": -2.9, "energy_above_hull_meV_per_atom": 78, "cohesive_energy_eV_per_atom": 6.32, "band_gap_eV": 0.37, "gap_is_direct": false, "least_direct_gap_eV": 1.1, "density_g_per_cm3": 9.67, "volume_Å3_per_atom": 11.71, "magnetic_order": "antiferromagnetic", "kind_of_order_is_decided_in_this_method": true, "net_moment_μB_per_formula_unit": 0.0, "dimensions_of_bonding": 3, "is_polar": false, "nearest_neighbours_Å": {"Cu–O": 1.9, "Lu–O": 2.2}, "neighbours": {"Lu": "8 O (4 at 2.20 and 4 at 2.57 Å) [LuO₈ cube]", "Cu": "4 O at 1.90 Å [CuO₄ square]", "O1": "2 Cu at 1.90 Å (180° apart) and 4 Lu at 2.57 Å", "O2": "4 Lu at 2.20 Å"}, "shortest_distances_of_other_pairs_Å": {"Lu–Cu": 3.19, "Lu–Lu": 3.45, "Cu–Cu": 3.8}, "lowest_mixture_of_other_formulas": [{"formula": "Lu2O3", "space_group": "Ia-3", "share_of_atoms": 0.714, "formation_energy_eV_per_atom": -3.86, "structure_is_from": "the Materials Project"}, {"formula": "CuO", "space_group": "C2/c", "share_of_atoms": 0.286, "formation_energy_eV_per_atom": -0.771, "structure_is_from": "the Materials Project"}], "energy_above_that_mixture_meV_per_atom": 78}, "notes_on_the_results": {"notes": ["A learned potential took the relaxation's first steps, and DFT finished it. Its relaxation looked for no distortion of lower symmetry, except any that an order of spins or orbitals brings. A separate calculation of its harmonic phonons, in the same method, gave an imaginary mode. That may mean that the crystal would distort at 0 K, but in a metal or a magnet it can also be only an error of that calculation. These values are for the structure as given.", "Through its 8 O, Lu shares a face with 1 Lu, edges with 8 Lu and 4 Cu, and corners with 4 Lu. Through its 4 O, Cu shares edges with 8 Lu, and corners with 4 Cu (Cu–O–Cu 180°).", "The relaxed crystal is itself among the listed phases, one built by analogy with a form of Gd₂CuO₄.", "Without a U, the gap in r²SCAN of a compound with moments on an open d shell can be several times too narrow."]}, "run_times": {"relaxation_and_ground_state": ["The learned potential PET-MAD, first guess at the structure, which DFT may not use (7 atoms): 13 s on 4 vCPUs (AMD EPYC).", "r²SCAN single point, 12 runs: from 5 s (7 atoms, 288 k-points, light settings) to 24 s (7 atoms, 972 k-points, spin-polarised) on 4 vCPUs (AMD EPYC), summing to 2.5 min.", "r²SCAN single point, 2 runs (14 atoms, spin-polarised): 7 s (256 k-points) and 10 s (144 k-points, light settings) on 16 vCPUs (AMD EPYC).", "r²SCAN relaxation, 6 runs (spin-polarised): from 6 s (7 atoms, 512 k-points, 5 steps) to 10 s (7 atoms, 512 k-points, 6 steps) on 16 vCPUs (AMD EPYC), summing to 47 s.", "r²SCAN single point with band energies, 3 runs (14 atoms, 256 k-points, spin-polarised): from 12 s (bands at 40 k-points) to 21 s (bands at 148 k-points) on 16 vCPUs (AMD EPYC), summing to 46 s.", "Together these used 40 vCPU-minutes."]}}